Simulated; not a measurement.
{"formula": "La3Pd4In7", "space_group": "C2/m", "property": "electric field gradients and quadrupole couplings", "method": {"name": "r²SCAN", "program": "our DFT code", "known_error": "In our tests on 74 crystals, 83 quadrupole couplings of various elements lay typically 10% from the measured ones, and within 25% four times in five, though small ones can be far off."}, "notes": ["The gradients are for atoms at rest. Vzz is the tensor's principal value of largest size. A coupling is the size of eQVzz/h, for the isotope's tabulated quadrupole moment Q (Stone, IAEA, INDC(NDS)-0833, 2021). A site's number counts its element's sites in the structure's order.", "Spin–orbit coupling is left out, which can move the gradients at and beside In. In our tests it moved some heavy elements' by next to nothing, and Bi's in Bi₂Se₃ by over half."], "caution": "Some of these results are doubtful; see the notes after them.", "values": {"sites": {"La1": {"Vzz_1e21_V_per_m2": -5.79, "asymmetry": 0.29, "isotope": "139La", "quadrupole_coupling_size_MHz": 28.8, "highest_NQR_line_MHz": 6.13}, "La2": {"Vzz_1e21_V_per_m2": 8.18, "asymmetry": 0.78, "isotope": "139La", "quadrupole_coupling_size_MHz": 40.7, "highest_NQR_line_MHz": 8.17}, "Pd1": {"Vzz_1e21_V_per_m2": 9.1, "asymmetry": 0.36, "isotope": "105Pd", "quadrupole_coupling_size_MHz": 145, "highest_NQR_line_MHz": 42.5}, "Pd2": {"Vzz_1e21_V_per_m2": -2.83, "asymmetry": 0.86, "isotope": "105Pd", "quadrupole_coupling_size_MHz": 45.2, "highest_NQR_line_MHz": 12.2}, "In1": {"Vzz_1e21_V_per_m2": -9.63, "asymmetry": 0.18, "Vzz_axis": "at 41° to its shortest bond (to Pd)", "isotope": "115In", "quadrupole_coupling_size_MHz": 180, "highest_NQR_line_MHz": 29.9}, "In2": {"Vzz_1e21_V_per_m2": 13.1, "asymmetry": 0.47, "Vzz_axis": "at 81° to its shortest bond (to Pd)", "isotope": "115In", "quadrupole_coupling_size_MHz": 245, "highest_NQR_line_MHz": 40.2}, "In3": {"Vzz_1e21_V_per_m2": 7.55, "asymmetry": 0.77, "Vzz_axis": "towards a neighbouring Pd", "isotope": "115In", "quadrupole_coupling_size_MHz": 141, "highest_NQR_line_MHz": 22.3}, "In4": {"Vzz_1e21_V_per_m2": -9.55, "asymmetry": 0.35, "Vzz_axis": "at 18° to its shortest bond (to Pd)", "isotope": "115In", "quadrupole_coupling_size_MHz": 178, "highest_NQR_line_MHz": 29.4}}}, "structure": {"cell": {"a": 16.775, "b": 4.608, "c": 10.078, "beta": 123.25}, "sites": [["La", "2a", 0, 0, 0], ["La", "4i", 0.3093, 0, 0.3035], ["Pd", "4i", 0.119, 0, 0.8458], ["Pd", "4i", 0.3374, 0, 0.7197], ["In", "2c", 0, 0, 0.5], ["In", "4i", 0.1593, 0, 0.4267], ["In", "4i", 0.3184, 0, 0.9702], ["In", "4i", 0.496, 0, 0.7142]], "relaxed_in": "r²SCAN", "starting_structure": "a calculated one from the Alexandria database"}, "ground_state": {"method": "r²SCAN", "program": "our DFT code", "energy_above_hull_meV_per_atom": 9, "magnetic_order": "none"}, "notes_on_the_results": {"notes": ["By Löwdin's projections, In1's p orbital along the axis of Vzz holds 0.82 electrons, and the two across it 0.66 each on average; In2's p orbital along the axis of Vzz holds 0.59 electrons, and the two across it 0.76 each on average; In4's p orbital along the axis of Vzz holds 0.78 electrons, and the two across it 0.69 each on average. These counts move charge from anions to cations, so they compare only between sites with like neighbours, and to about 0.03 electron. In our tests an imbalance of under 0.2 electron followed the gradient poorly.", "The gradient at Pd1 and Pd2 is what is left of large parts that cancel. In our repeats of gradients over 0.3 × 10²¹ V/m² that passed our other checks, our DFT code's and VASP's sizes differed by over a quarter at 3 of 36 sites of Pd and 12 of 55 of Pt.", "At La1, La2, Pd1 and Pd2, a coarser mesh of k-points may change the gradient by up to a quarter, or by 0.04 × 10²¹ V/m² where it is small.", "Where the asymmetry is near 1, Vzz's sign and axis say little."]}, "run_times": {"this_property": ["Our DFT code, r²SCAN single point with electric field gradients, 2 runs (14 atoms): 22 s (288 k-points) and 32 s (675 k-points) on 16 vCPUs (AMD EPYC).", "Our DFT code, r²SCAN single point (14 atoms, 288 k-points): 25 s on 16 vCPUs (AMD EPYC).", "Together these used 21 vCPU-minutes."]}}